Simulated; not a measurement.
{"formula": "Ru3GaGe2", "space_group": "P4/mmm", "property": "optical response and colour of a metal", "method": {"name": "r²SCAN", "program": "dft", "known_error": "In our tests on 21 metals, its reflectance near 633 nm missed the measured one by 4 percentage points in the median, but by 19 to 28 in copper, TiN and AuAl₂, and in an earlier test by 38 in VN."}, "notes": ["The spectrum is that of independent particles, without local fields or spin–orbit coupling. The free electrons' damping isn't calculated, but taken as 0.1 eV. The transitions between bands are smeared by 0.1 eV, and their lifetimes, which would smooth peaks and dips, are left out.", "A reflectance is a flat surface's at normal incidence, and the colour is that of its mirror reflection in daylight. They and ε are means over polarisations. The film is free-standing and has that mean ε, and the sunlight is AM1.5G. The sphere is far smaller than the wavelength, and a value for a range is a mean over photon energy. The dip is the lowest clear local minimum from 390 to 750 nm, and its place is only rough.", "The lowest plasmon is taken as the first energy at which ε₁ rises through zero with an ε₂ under 2, or under 5 if that zero is sharp. The strongest peak of energy loss can lie far higher. Over 8 eV ε₁ often grazes zero, so the plasmon can be many eV wide, and another zero could have counted. Its energy hasn't been tested against measurement."], "values": {"unscreened_plasma_energy_of_free_electrons_eV": 6.43, "least_unscreened_plasma_energy_over_polarisations_eV": 5.95, "polarisation_of_plasmon_and_onset": "across c", "lowest_plasmon_eV": 20.78, "interband_onset_eV": null, "reflectance_percent": {"450 nm": 51, "550 nm": 45, "633 nm": 40, "650 nm": 39}, "permittivity_at_633_nm": {"ε1": 7.4, "ε2": 12}, "dip_in_reflectance": {"wavelength_nm": 700, "reflectance_percent": 37}, "interband_ε2": {"0.5 eV": 26, "0.75 eV": 8.9, "1 eV": 4.7, "1.25 eV": 7.3, "1.5 eV": 8.8, "2 eV": 12, "3 eV": 15, "5 eV": 6.9}, "colour_CIELAB": {"L*": 72, "a*": -2, "b*": -6, "C*": 6}, "sunlight_absorbed_by_an_opaque_piece_percent": 43, "daylight_through_a_10_nm_film_percent": 28, "width_of_hyperbolic_range_eV": 0.0, "absorption_of_a_small_sphere_in_water_um2_per_um3": {"400 to 700 nm": 12, "700 to 1350 nm": 9.9}, "mean_interband_ε2_from_800_to_2500_nm": 9.0}, "structure": {"cell": {"a": 3.003, "c": 9.012}, "sites": [["Ru", "1a", 0, 0, 0], ["Ru", "2g", 0, 0, 0.3287], ["Ga", "1d", 0.5, 0.5, 0.5], ["Ge", "2h", 0.5, 0.5, 0.1704]], "relaxed_in": "r²SCAN", "starting_structure": "a calculated one from the Alexandria database"}, "ground_state": {"method": "r²SCAN", "program": "dft", "energy_above_hull_meV_per_atom": 8, "magnetic_order": "none"}, "notes_on_the_results": {"notes": ["The DFT code found the electrons' ground state again for the spectrum, with its own PAW datasets, at the structure that an earlier build had relaxed. The spectrum's ε₁ includes, at each photon energy, the part from the empty bands above those that are summed, and from the atoms' cores where their datasets allow that.", "The free electrons' plasma energy is 6.43 eV (6.7 across c and 5.9 along c). The plasmon is given for light polarised across c, where the crystal conducts best. That polarisation's ε₁ first rises through zero at 1.60 eV, but with an ε₂ of 7.1 that is too damped to count as a plasmon. The lowest zero that is sharp, or has little loss, is the plasmon at 20.78 eV.", "Up to 8 eV, the mean ε₂ of the transitions between bands has local peaks of 20 at 2.6 eV and 13 at 7.0 eV. For light polarised across c, the ε₂ of the transitions between bands is already over 1 at 0.3 eV, the lowest energy that is looked at, so no onset is given. A clear window, in which it stays under 1 just above the plasmon, is looked for only where the plasmon lies under 5 eV.", "At 633 nm, depending on the polarisation, it reflects 38% across c and 43% along c, a contrast of 6 points by the unrounded values.", "Between 0.5 and 5 eV, a small sphere of it in water absorbs with its most prominent peak at 4.92 eV, where its cross-section for each volume is 55 μm² per μm³ and ε is 0.07 + 6.3i for the polarisation that absorbs most. The sphere's plasmon needs ε₁ near −3.5 and a small ε₂.", "From 4.46 eV to 4.90 eV, ε₁ is negative for one polarisation and positive for another, and that is the widest of several such stretches. But to count as hyperbolic it has to be larger in size than ε₂ in both, and no such range is 0.05 eV wide. Within that stretch it comes nearest at 4.64 eV, where ε is 0.63 + 8.5i across c and −0.60 + 8.1i along c.", "ε₁ only grazes zero at the plasmon of 20.78 eV, so a small change in ε₁ would remove that crossing. At energies just above the plasmon it stays under 0.02, and it turns negative again at 20.91 eV. Its widest positive stretch after that is from 22.76 eV to the spectrum's end, at 24.00 eV."]}, "run_times": {"this_property": ["r²SCAN single point with independent-particle optics (6 atoms, 726 k-points, 41 empty bands, k·p interpolation between 363 of the k-points): 65 s on 16 vCPUs (Intel Xeon)."]}}